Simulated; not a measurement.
{"material": "amorphous Al₁O₁.₀₉N₀.₂₇ on Ge", "family": "amorphous insulators on silicon, germanium and other cubic channels", "design": {"channel": "Ge", "host": "Al", "guest": null, "share": 0.3, "nitrogen": 0.2}, "what": "one periodic stack of amorphous Al₁O₁.₀₉N₀.₂₇ and Ge(001), with two interfaces", "formula": "Al67Ge88N21O85", "method": "A stack is periodic, with two abrupt interfaces on Ge(001), and has no native oxide, interlayer, hydrogen or fixed charge. The insulator has just enough extra anions to take the electrons of the faces' cut bonds. The insulator was melted and quenched between the faces by the learned potential PET-MAD, with every mass set to 25 u, under restraints that keep the channel whole, its back bonds free of anions, the anions apart and the film unpolarised. Then r²SCAN relaxed it for up to about eight steps at one k-point, with the channel's inner planes held, and lined up the two sides by the potentials at their atoms. The insulator's edges are medians over 6 cells of the glass alone, which PET-MAD quenched and r²SCAN relaxed. They are from PBE0 with 1/ε∞ of exact exchange, in one snapshot of PET-MAD's zero-point and 300 K vibrations. The channel's edges are HSE06's at r²SCAN's lattice, with the valence edge raised as spin–orbit coupling raises r²SCAN's. The code is our DFT code, but for the channel's lattice and spin–orbit shift and the glass's ε∞, which are VASP's.", "check_against_measurements": {"summary": "This method failed its check, against internal photoemission from one group on 12 channels and photoemission from seven groups on silicon. Between channels, a change in the insulator's conduction edge over the channel's valence edge was 0.68 eV off (root mean square), where 0.5 was allowed and predicting no change gives 0.70. A change of insulator was 0.69 eV off for electrons, against 0.64, and 0.87 for holes, against 0.92. Without silica, both were about twice as far off as predicting no change. Against internal photoemission, the conduction edges of insulators other than silica lay 0.5 eV too low on silicon, on average, and 0.5 eV too high on germanium. Barriers for holes were 0.7 eV too high on average, and Al₂O₃'s and HfO₂'s on silicon 0.9 to 2.3 eV too high. Nine of the alloy channels weren't compared, SiGe among them. The channel's gap, which the barrier for electrons subtracts, is unchecked, as are the density, the permittivity and the bonds.", "properties": {}}, "caveats": ["The potential feels no long-range field, and it sets where the ions near the interface end up, and so the interface's dipole. Melting eight pairs again in r²SCAN moved their mean barriers by up to 0.7 eV, and the standard errors leave that out.", "A stack has a gap if r²SCAN gives it over 0.3 eV at its one k-point. The others are averaged in, and the mean is unsound if they are the majority.", "By our own rule, a cell is partly crystallised if its cations' strongest Bragg peak is over half a perfect crystal's. Glassy ones have 0.15 to 0.4 of it, and some lie between.", "The hybrid's gaps of these glasses can miss those of real films by about 2 eV either way. Silica's is 9.9 eV against a measured 8.9 (Afanas'ev and Stesmans, 2000)."], "against_photoemission": "This very pair wasn't compared. In the check's Al₂O₃ on Ge, the insulator's conduction edge over the channel's valence edge is 0.58 eV above one group's measured value, and the barrier for holes is 0.48 eV above what follows from that group's gap of the insulator. Nitrogen moves the valence edge, and this design may miss by another amount.", "this_stack": {"electron_barrier_ev": null, "hole_barrier_ev": null, "r2scan_gap_at_one_k_point_ev": 0.049}, "mean_of_all_stacks": {"electron_barrier_ev": null, "hole_barrier_ev": null, "percent_with_a_gap": 40.0}, "partly_crystallised": false, "strongest_bragg_peak_of_the_cations": 0.192, "mean_atom_of_the_channel_faces": {"bonds_to_insulator_anions": 2.0, "bonds_to_insulator_cations": 0.25, "bonds_along_the_face": 0.0, "share_with_under_four_bonds": 0.062}, "largest_force_left_ev_angstrom": 0.102, "quench_ps": 13.8, "structure_from_learned_potential": {"lattice_angstrom": [[11.361, 0.0, 0.0], [0.0, 11.361, 0.0], [0.0, 0.0, 32.115]], "sites_fractional": [["Ge", 0.0187, 0.0293, 0.4442], ["Ge", 0.2231, 0.2285, 0.4395], ["Ge", 0.0298, 0.5155, 0.4389], ["Ge", 0.2312, 0.7301, 0.4465], ["Ge", 0.524, 0.9935, 0.4541], ["Ge", 0.7192, 0.2403, 0.4484], ["Ge", 0.4837, 0.5095, 0.4351], ["Ge", 0.7322, 0.7205, 0.4547], ["Ge", 0.1257, 0.3706, 0.394], ["Ge", 0.3765, 0.1115, 0.4045], ["Ge", 0.1222, 0.8778, 0.4025], ["Ge", 0.3615, 0.6355, 0.394], ["Ge", 0.6041, 0.3634, 0.3972], ["Ge", 0.8713, 0.134, 0.4011], ["Ge", 0.6311, 0.8593, 0.4024], ["Ge", 0.8749, 0.6276, 0.4028], ["Ge", 0.9951, 0.2502, 0.3531], ["Ge", 0.2526, 0.9946, 0.3564], ["Ge", 0.9973, 0.7511, 0.3565], ["Ge", 0.2483, 0.4982, 0.3522], ["Ge", 0.4875, 0.2365, 0.354], ["Ge", 0.7469, 0.9986, 0.3572], ["Ge", 0.5001, 0.7544, 0.3539], ["Ge", 0.7481, 0.4961, 0.3573], ["Ge", 0.125, 0.125, 0.3095], ["Ge", 0.375, 0.375, 0.3095], ["Ge", 0.125, 0.625, 0.3095], ["Ge", 0.375, 0.875, 0.3095], ["Ge", 0.625, 0.125, 0.3095], ["Ge", 0.875, 0.375, 0.3095], ["Ge", 0.625, 0.625, 0.3095], ["Ge", 0.875, 0.875, 0.3095], ["Ge", 0.0, 0.0, 0.2653], ["Ge", 0.25, 0.25, 0.2653], ["Ge", 0.0, 0.5, 0.2653], ["Ge", 0.25, 0.75, 0.2653], ["Ge", 0.5, 0.0, 0.2653], ["Ge", 0.75, 0.25, 0.2653], ["Ge", 0.5, 0.5, 0.2653], ["Ge", 0.75, 0.75, 0.2653], ["Ge", 0.125, 0.375, 0.2211], ["Ge", 0.375, 0.125, 0.2211], ["Ge", 0.125, 0.875, 0.2211], ["Ge", 0.375, 0.625, 0.2211], ["Ge", 0.625, 0.375, 0.2211], ["Ge", 0.875, 0.125, 0.2211], ["Ge", 0.625, 0.875, 0.2211], ["Ge", 0.875, 0.625, 0.2211], ["Ge", 0.0, 0.25, 0.1769], ["Ge", 0.25, 0.0, 0.1769], ["Ge", 0.0, 0.75, 0.1769], ["Ge", 0.25, 0.5, 0.1769], ["Ge", 0.5, 0.25, 0.1769], ["Ge", 0.75, 0.0, 0.1769], ["Ge", 0.5, 0.75, 0.1769], ["Ge", 0.75, 0.5, 0.1769], ["Ge", 0.125, 0.125, 0.1327], ["Ge", 0.375, 0.375, 0.1327], ["Ge", 0.125, 0.625, 0.1327], ["Ge", 0.375, 0.875, 0.1327], ["Ge", 0.625, 0.125, 0.1327], ["Ge", 0.875, 0.375, 0.1327], ["Ge", 0.625, 0.625, 0.1327], ["Ge", 0.875, 0.875, 0.1327], ["Ge", 0.0076, 0.9983, 0.0864], ["Ge", 0.2501, 0.2479, 0.087], ["Ge", 0.0017, 0.5071, 0.0863], ["Ge", 0.2499, 0.7497, 0.0873], ["Ge", 0.5046, 0.9972, 0.0869], ["Ge", 0.758, 0.2433, 0.0909], ["Ge", 0.5011, 0.5055, 0.0902], ["Ge", 0.7526, 0.7479, 0.086], ["Ge", 0.1361, 0.3882, 0.0424], ["Ge", 0.3669, 0.1103, 0.0432], ["Ge", 0.1248, 0.865, 0.0403], ["Ge", 0.3848, 0.6312, 0.0438], ["Ge", 0.646, 0.3878, 0.0535], ["Ge", 0.8837, 0.13, 0.044], ["Ge", 0.6385, 0.8806, 0.0402], ["Ge", 0.8964, 0.6467, 0.039], ["Ge", 0.998, 0.2728, 0.0014], ["Ge", 0.2766, 0.9499, 0.9919], ["Ge", 0.9988, 0.7798, 0.9793], ["Ge", 0.2855, 0.4943, 0.9956], ["Ge", 0.4979, 0.2702, 0.0215], ["Ge", 0.7848, 0.9968, 0.9944], ["Ge", 0.4947, 0.7658, 0.9974], ["Ge", 0.7882, 0.4831, 0.0046], ["Al", 0.8216, 0.1731, 0.571], ["Al", 0.5649, 0.34, 0.5683], ["O", 0.7205, 0.8434, 0.4899], ["O", 0.4257, 0.9917, 0.6826], ["Al", 0.1354, 0.2138, 0.7771], ["O", 0.8782, 0.5639, 0.8966], ["Al", 0.4063, 0.9648, 0.627], ["N", 0.1348, 0.6411, 0.7], ["N", 0.5092, 0.3177, 0.6221], ["O", 0.2713, 0.5818, 0.6222], ["O", 0.7388, 0.3801, 0.7548], ["Al", 0.7623, 0.8701, 0.8022], ["Al", 0.9703, 0.9377, 0.5461], ["Al", 0.9944, 0.4956, 0.8599], ["O", 0.6115, 0.4062, 0.6969], ["O", 0.9622, 0.8021, 0.866], ["O", 0.3212, 0.3275, 0.4639], ["O", 0.2797, 0.5005, 0.5403], ["Al", 0.3141, 0.3539, 0.5175], ["O", 0.5706, 0.2416, 0.9729], ["O", 0.3316, 0.2327, 0.9295], ["O", 0.5016, 0.8662, 0.8881], ["N", 0.639, 0.9679, 0.8135], ["N", 0.7431, 0.0597, 0.9447], ["Al", 0.1535, 0.2655, 0.6358], ["N", 0.4474, 0.7016, 0.5611], ["N", 0.2687, 0.3445, 0.7704], ["N", 0.5383, 0.5962, 0.6342], ["Al", 0.3859, 0.2368, 0.7874], ["O", 0.6236, 0.4596, 0.8351], ["N", 0.7658, 0.6361, 0.6919], ["Al", 0.6497, 0.1222, 0.7946], ["O", 0.3518, 0.029, 0.871], ["Al", 0.2435, 0.6029, 0.8949], ["N", 0.8855, 0.0428, 0.6966], ["O", 0.9936, 0.7459, 0.6492], ["Al", 0.5043, 0.4445, 0.6596], ["O", 0.4278, 0.283, 0.5478], ["Al", 0.8974, 0.1797, 0.6517], ["O", 0.6956, 0.8543, 0.6648], ["Al", 0.6595, 0.2612, 0.7268], ["O", 0.8714, 0.484, 0.5595], ["O", 0.1093, 0.3833, 0.5996], ["Al", 0.4001, 0.674, 0.618], ["Al", 0.8449, 0.417, 0.9182], ["O", 0.4243, 0.2761, 0.8399], ["Al", 0.4578, 0.3145, 0.9408], ["O", 0.8931, 0.2787, 0.6073], ["O", 0.1616, 0.1832, 0.8825], ["Al", 0.2511, 0.4974, 0.8018], ["O", 0.3668, 0.4664, 0.6871], ["Al", 0.0204, 0.7439, 0.5951], ["O", 0.9159, 0.241, 0.5281], ["O", 0.0708, 0.1176, 0.7365], ["O", 0.0522, 0.1509, 0.6494], ["O", 0.0591, 0.6032, 0.5806], ["O", 0.0899, 0.8713, 0.5771], ["Al", 0.1944, 0.1489, 0.9332], ["O", 0.1873, 0.2825, 0.5321], ["N", 0.9061, 0.9086, 0.9706], ["Al", 0.7027, 0.5095, 0.7255], ["Al", 0.9511, 0.6189, 0.6853], ["Al", 0.2225, 0.5266, 0.6734], ["Al", 0.6389, 0.5069, 0.4967], ["O", 0.6742, 0.2299, 0.5721], ["O", 0.1563, 0.9462, 0.6517], ["N", 0.235, 0.9957, 0.9414], ["O", 0.2688, 0.1245, 0.7946], ["O", 0.9342, 0.0589, 0.8818], ["Al", 0.1806, 0.5143, 0.582], ["Al", 0.5718, 0.3303, 0.862], ["O", 0.5147, 0.4311, 0.9111], ["Al", 0.7439, 0.383, 0.8101], ["O", 0.3968, 0.8118, 0.6419], ["O", 0.3191, 0.5546, 0.8493], ["Al", 0.2686, 0.9944, 0.8247], ["O", 0.7343, 0.3132, 0.9076], ["O", 0.6748, 0.0894, 0.4743], ["Al", 0.6664, 0.1916, 0.9304], ["Al", 0.9547, 0.4256, 0.6035], ["Al", 0.7386, 0.0112, 0.6712], ["O", 0.3086, 0.7426, 0.4981], ["O", 0.0431, 0.8855, 0.7185], ["O", 0.0276, 0.1598, 0.8179], ["O", 0.6742, 0.247, 0.8285], ["O", 0.9534, 0.5164, 0.7309], ["Al", 0.6152, 0.7812, 0.9077], ["Al", 0.2927, 0.3424, 0.713], ["O", 0.1324, 0.9295, 0.8369], ["O", 0.1326, 0.6172, 0.4622], ["Al", 0.6018, 0.5505, 0.9262], ["O", 0.903, 0.9498, 0.7953], ["N", 0.3903, 0.8531, 0.9695], ["Al", 0.6162, 0.1805, 0.6265], ["O", 0.6453, 0.6408, 0.8849], ["O", 0.4608, 0.9398, 0.5005], ["O", 0.7626, 0.8303, 0.9046], ["O", 0.7239, 0.5035, 0.955], ["Al", 0.9091, 0.9299, 0.7392], ["N", 0.5021, 0.7117, 0.8184], ["N", 0.5248, 0.1848, 0.7596], ["O", 0.5337, 0.2061, 0.8993], ["O", 0.0659, 0.0698, 0.5584], ["Al", 0.9986, 0.3917, 0.6993], ["O", 0.7785, 0.0998, 0.6245], ["Al", 0.1278, 0.8029, 0.6823], ["Al", 0.6348, 0.6176, 0.8262], ["Al", 0.3768, 0.6076, 0.5196], ["O", 0.9736, 0.3534, 0.8905], ["O", 0.8869, 0.2802, 0.693], ["Al", 0.4101, 0.8422, 0.6981], ["O", 0.0085, 0.3116, 0.7562], ["O", 0.2762, 0.7639, 0.8837], ["O", 0.5665, 0.6919, 0.9532], ["O", 0.9488, 0.4874, 0.6534], ["O", 0.6307, 0.5906, 0.4455], ["N", 0.6299, 0.1401, 0.6829], ["Al", 0.6829, 0.7706, 0.7153], ["Al", 0.7786, 0.9819, 0.4987], ["O", 0.9096, 0.7759, 0.556], ["O", 0.9392, 0.9607, 0.488], ["O", 0.08, 0.1992, 0.9648], ["N", 0.156, 0.3722, 0.6812], ["Al", 0.3367, 0.7169, 0.828], ["O", 0.8935, 0.3807, 0.9765], ["Al", 0.4914, 0.6621, 0.7631], ["N", 0.8745, 0.4635, 0.8212], ["O", 0.7684, 0.1604, 0.7586], ["Al", 0.1706, 0.0003, 0.596], ["O", 0.2551, 0.1624, 0.611], ["O", 0.7311, 0.3677, 0.4894], ["O", 0.2679, 0.8155, 0.716], ["Al", 0.4771, 0.1259, 0.7065], ["Al", 0.6859, 0.6874, 0.645], ["O", 0.364, 0.881, 0.8111], ["Al", 0.0157, 0.2104, 0.8714], ["Al", 0.3867, 0.8478, 0.5359], ["Al", 0.3493, 0.8994, 0.9099], ["O", 0.4066, 0.3819, 0.9904], ["N", 0.1837, 0.704, 0.803], ["Al", 0.3807, 0.1772, 0.8797], ["N", 0.5259, 0.7664, 0.7229], ["O", 0.4927, 0.0849, 0.6079], ["O", 0.2723, 0.5424, 0.9443], ["N", 0.1126, 0.139, 0.4688], ["O", 0.3204, 0.9399, 0.5782], ["O", 0.7231, 0.6715, 0.5911], ["Al", 0.3981, 0.2117, 0.5982], ["O", 0.8272, 0.0222, 0.5493], ["N", 0.4701, 0.5025, 0.4911], ["Al", 0.0729, 0.1912, 0.5228], ["O", 0.1012, 0.4634, 0.8152], ["O", 0.3451, 0.5967, 0.7626], ["O", 0.7523, 0.619, 0.5051], ["Al", 0.8516, 0.962, 0.9167], ["O", 0.7608, 0.7266, 0.8262], ["Al", 0.2194, 0.6947, 0.7482], ["Al", 0.9135, 0.1833, 0.7375], ["Al", 0.5136, 0.875, 0.8288], ["Al", 0.1061, 0.7626, 0.8491], ["Al", 0.0621, 0.0313, 0.6891], ["Al", 0.5816, 0.6121, 0.5789], ["Al", 0.831, 0.6422, 0.5516], ["Al", 0.8744, 0.387, 0.5146], ["O", 0.9786, 0.4399, 0.4818], ["Al", 0.998, 0.0051, 0.8338], ["O", 0.782, 0.8425, 0.7471], ["O", 0.359, 0.2167, 0.6949], ["O", 0.0968, 0.6123, 0.8793], ["O", 0.6145, 0.4796, 0.5528], ["Al", 0.8395, 0.7092, 0.8755], ["O", 0.6318, 0.5892, 0.7662], ["Al", 0.9782, 0.4504, 0.7804]]}, "structure_after_r2scan": {"lattice_angstrom": [[11.361, 0.0, 0.0], [0.0, 11.361, 0.0], [0.0, 0.0, 32.115]], "sites_fractional": [["Ge", 0.0159, 0.027, 0.4428], ["Ge", 0.223, 0.2233, 0.4401], ["Ge", 0.0291, 0.5091, 0.4377], ["Ge", 0.2275, 0.726, 0.4447], ["Ge", 0.5201, 0.9873, 0.452], ["Ge", 0.716, 0.2388, 0.446], ["Ge", 0.487, 0.5162, 0.4319], ["Ge", 0.7348, 0.7161, 0.4519], ["Ge", 0.1279, 0.3657, 0.3943], ["Ge", 0.3759, 0.1097, 0.4045], ["Ge", 0.1205, 0.877, 0.402], ["Ge", 0.3601, 0.6368, 0.3922], ["Ge", 0.6009, 0.363, 0.3962], ["Ge", 0.869, 0.132, 0.4004], ["Ge", 0.6307, 0.8562, 0.4015], ["Ge", 0.8786, 0.624, 0.402], ["Ge", 0.9946, 0.2493, 0.3528], ["Ge", 0.2525, 0.9936, 0.3559], ["Ge", 0.9976, 0.7496, 0.3556], ["Ge", 0.2464, 0.4961, 0.3515], ["Ge", 0.4861, 0.2346, 0.3532], ["Ge", 0.7445, 0.9976, 0.3564], ["Ge", 0.4993, 0.7551, 0.3525], ["Ge", 0.7482, 0.4949, 0.3571], ["Ge", 0.125, 0.125, 0.3095], ["Ge", 0.375, 0.375, 0.3095], ["Ge", 0.125, 0.625, 0.3095], ["Ge", 0.375, 0.875, 0.3095], ["Ge", 0.625, 0.125, 0.3095], ["Ge", 0.875, 0.375, 0.3095], ["Ge", 0.625, 0.625, 0.3095], ["Ge", 0.875, 0.875, 0.3095], ["Ge", 0.0, 0.0, 0.2653], ["Ge", 0.25, 0.25, 0.2653], ["Ge", 0.0, 0.5, 0.2653], ["Ge", 0.25, 0.75, 0.2653], ["Ge", 0.5, 0.0, 0.2653], ["Ge", 0.75, 0.25, 0.2653], ["Ge", 0.5, 0.5, 0.2653], ["Ge", 0.75, 0.75, 0.2653], ["Ge", 0.125, 0.375, 0.2211], ["Ge", 0.375, 0.125, 0.2211], ["Ge", 0.125, 0.875, 0.2211], ["Ge", 0.375, 0.625, 0.2211], ["Ge", 0.625, 0.375, 0.2211], ["Ge", 0.875, 0.125, 0.2211], ["Ge", 0.625, 0.875, 0.2211], ["Ge", 0.875, 0.625, 0.2211], ["Ge", 0.0, 0.25, 0.1769], ["Ge", 0.25, 0.0, 0.1769], ["Ge", 0.0, 0.75, 0.1769], ["Ge", 0.25, 0.5, 0.1769], ["Ge", 0.5, 0.25, 0.1769], ["Ge", 0.75, 0.0, 0.1769], ["Ge", 0.5, 0.75, 0.1769], ["Ge", 0.75, 0.5, 0.1769], ["Ge", 0.125, 0.125, 0.1327], ["Ge", 0.375, 0.375, 0.1327], ["Ge", 0.125, 0.625, 0.1327], ["Ge", 0.375, 0.875, 0.1327], ["Ge", 0.625, 0.125, 0.1327], ["Ge", 0.875, 0.375, 0.1327], ["Ge", 0.625, 0.625, 0.1327], ["Ge", 0.875, 0.875, 0.1327], ["Ge", 0.002, 0.0023, 0.0864], ["Ge", 0.2484, 0.2487, 0.0869], ["Ge", 0.0031, 0.5058, 0.0859], ["Ge", 0.25, 0.7475, 0.0873], ["Ge", 0.5025, 0.9983, 0.0868], ["Ge", 0.7559, 0.2452, 0.0908], ["Ge", 0.4996, 0.5067, 0.0899], ["Ge", 0.748, 0.7515, 0.0863], ["Ge", 0.1349, 0.3855, 0.0407], ["Ge", 0.366, 0.1128, 0.0426], ["Ge", 0.1346, 0.8775, 0.042], ["Ge", 0.3819, 0.6292, 0.0421], ["Ge", 0.6418, 0.3868, 0.0525], ["Ge", 0.8758, 0.1295, 0.042], ["Ge", 0.6325, 0.88, 0.0389], ["Ge", 0.8865, 0.6415, 0.0402], ["Ge", 0.9913, 0.2743, 0.0007], ["Ge", 0.2778, 0.9585, 0.9913], ["Ge", 0.9879, 0.7928, 0.9925], ["Ge", 0.2851, 0.4905, 0.9938], ["Ge", 0.496, 0.2702, 0.0196], ["Ge", 0.7731, 0.9966, 0.9928], ["Ge", 0.4872, 0.767, 0.9965], ["Ge", 0.7801, 0.4829, 0.0033], ["Al", 0.81, 0.1667, 0.5695], ["Al", 0.5542, 0.3347, 0.5671], ["O", 0.7171, 0.8422, 0.4854], ["O", 0.4149, 0.9855, 0.6817], ["Al", 0.1245, 0.2069, 0.7751], ["O", 0.872, 0.5628, 0.895], ["Al", 0.3979, 0.9587, 0.626], ["N", 0.1216, 0.6336, 0.6996], ["N", 0.5005, 0.3128, 0.621], ["O", 0.2597, 0.5771, 0.6209], ["O", 0.727, 0.3746, 0.7547], ["Al", 0.7533, 0.867, 0.8012], ["Al", 0.9618, 0.9331, 0.5448], ["Al", 0.9866, 0.4968, 0.8577], ["O", 0.6021, 0.4015, 0.696], ["O", 0.9517, 0.8059, 0.868], ["O", 0.3159, 0.3244, 0.4656], ["O", 0.2753, 0.4953, 0.5394], ["Al", 0.2996, 0.3466, 0.5186], ["O", 0.5674, 0.2364, 0.9717], ["O", 0.323, 0.2316, 0.9305], ["O", 0.4913, 0.8627, 0.8869], ["N", 0.6298, 0.963, 0.8125], ["N", 0.7355, 0.0535, 0.9421], ["Al", 0.141, 0.26, 0.6341], ["N", 0.4393, 0.698, 0.5597], ["N", 0.2586, 0.3349, 0.7682], ["N", 0.5286, 0.5894, 0.6324], ["Al", 0.3752, 0.2277, 0.7858], ["O", 0.6123, 0.456, 0.8342], ["N", 0.7553, 0.6311, 0.6906], ["Al", 0.6387, 0.117, 0.7939], ["O", 0.34, 0.0288, 0.8697], ["Al", 0.2343, 0.6014, 0.8933], ["N", 0.8742, 0.037, 0.6947], ["O", 0.9856, 0.7375, 0.647], ["Al", 0.4948, 0.439, 0.6585], ["O", 0.4154, 0.2779, 0.5476], ["Al", 0.8855, 0.1707, 0.6505], ["O", 0.6838, 0.8482, 0.6632], ["Al", 0.6495, 0.256, 0.726], ["O", 0.8632, 0.4777, 0.5583], ["O", 0.0977, 0.3806, 0.5987], ["Al", 0.3906, 0.6682, 0.6166], ["Al", 0.8451, 0.4159, 0.9179], ["O", 0.403, 0.2749, 0.8388], ["Al", 0.4564, 0.3067, 0.9382], ["O", 0.8828, 0.2699, 0.6059], ["O", 0.1659, 0.1881, 0.8818], ["Al", 0.2483, 0.4808, 0.7992], ["O", 0.3556, 0.4612, 0.6858], ["Al", 0.0134, 0.7402, 0.5929], ["O", 0.9049, 0.2353, 0.5262], ["O", 0.0585, 0.1102, 0.7353], ["O", 0.0411, 0.1445, 0.648], ["O", 0.0533, 0.6034, 0.5754], ["O", 0.0832, 0.8668, 0.5748], ["Al", 0.1856, 0.1505, 0.9354], ["O", 0.1698, 0.2825, 0.5315], ["N", 0.9, 0.9081, 0.9709], ["Al", 0.6938, 0.5043, 0.7249], ["Al", 0.9369, 0.6128, 0.6835], ["Al", 0.2105, 0.5217, 0.6721], ["Al", 0.6354, 0.5053, 0.4948], ["O", 0.6633, 0.2244, 0.5703], ["O", 0.145, 0.9397, 0.6501], ["N", 0.2233, 0.9965, 0.9411], ["O", 0.2579, 0.1172, 0.7931], ["O", 0.933, 0.06, 0.8821], ["Al", 0.1705, 0.5104, 0.5799], ["Al", 0.5514, 0.3263, 0.8591], ["O", 0.5055, 0.4309, 0.9096], ["Al", 0.7331, 0.3778, 0.81], ["O", 0.3886, 0.8061, 0.6406], ["O", 0.3042, 0.5523, 0.8464], ["Al", 0.2605, 0.9881, 0.8236], ["O", 0.744, 0.3057, 0.9091], ["O", 0.6717, 0.0877, 0.4709], ["Al", 0.6623, 0.1891, 0.9278], ["Al", 0.9422, 0.4159, 0.6023], ["Al", 0.726, 0.005, 0.6702], ["O", 0.3013, 0.741, 0.4963], ["O", 0.0305, 0.8784, 0.7166], ["O", 0.0242, 0.1594, 0.8185], ["O", 0.6596, 0.2436, 0.8275], ["O", 0.9377, 0.509, 0.7289], ["Al", 0.6057, 0.7799, 0.9076], ["Al", 0.2827, 0.3352, 0.7107], ["O", 0.1227, 0.9302, 0.8374], ["O", 0.1335, 0.6099, 0.4603], ["Al", 0.5939, 0.5484, 0.9251], ["O", 0.8942, 0.9481, 0.7943], ["N", 0.3874, 0.8595, 0.9682], ["Al", 0.6068, 0.1755, 0.6256], ["O", 0.6388, 0.6398, 0.884], ["O", 0.4564, 0.9349, 0.4985], ["O", 0.7535, 0.8275, 0.9049], ["O", 0.718, 0.5038, 0.9536], ["Al", 0.8983, 0.9255, 0.738], ["N", 0.492, 0.7064, 0.8176], ["N", 0.5139, 0.1787, 0.7587], ["O", 0.5289, 0.2112, 0.8979], ["O", 0.0561, 0.0656, 0.5574], ["Al", 0.9871, 0.3858, 0.6976], ["O", 0.7661, 0.0922, 0.6228], ["Al", 0.1163, 0.795, 0.6809], ["Al", 0.6262, 0.6145, 0.8257], ["Al", 0.3697, 0.6046, 0.5177], ["O", 0.9774, 0.3567, 0.8892], ["O", 0.8762, 0.274, 0.6912], ["Al", 0.3991, 0.8359, 0.697], ["O", 0.9989, 0.3058, 0.7547], ["O", 0.2654, 0.7624, 0.8826], ["O", 0.5566, 0.6899, 0.9523], ["O", 0.9373, 0.4815, 0.6514], ["O", 0.637, 0.5856, 0.4414], ["N", 0.6202, 0.1354, 0.682], ["Al", 0.6722, 0.7649, 0.7143], ["Al", 0.7747, 0.9798, 0.4958], ["O", 0.8993, 0.774, 0.555], ["O", 0.9353, 0.9577, 0.4862], ["O", 0.0605, 0.2046, 0.9595], ["N", 0.1452, 0.3661, 0.6796], ["Al", 0.3267, 0.7147, 0.8264], ["O", 0.8921, 0.3877, 0.9764], ["Al", 0.4813, 0.6565, 0.7626], ["N", 0.8667, 0.456, 0.8203], ["O", 0.7585, 0.155, 0.7579], ["Al", 0.1618, 0.995, 0.5946], ["O", 0.2439, 0.1583, 0.6094], ["O", 0.7258, 0.3645, 0.4866], ["O", 0.2567, 0.8075, 0.7145], ["Al", 0.4677, 0.1197, 0.7053], ["Al", 0.6741, 0.6817, 0.6439], ["O", 0.3562, 0.8767, 0.8098], ["Al", 0.0135, 0.2101, 0.872], ["Al", 0.38, 0.8438, 0.5346], ["Al", 0.3415, 0.9019, 0.9094], ["O", 0.4061, 0.381, 0.9881], ["N", 0.1707, 0.72, 0.8019], ["Al", 0.332, 0.183, 0.8766], ["N", 0.5147, 0.7582, 0.7215], ["O", 0.4826, 0.0797, 0.6073], ["O", 0.2628, 0.5408, 0.9428], ["N", 0.1085, 0.1356, 0.4682], ["O", 0.3128, 0.9358, 0.5768], ["O", 0.7138, 0.665, 0.59], ["Al", 0.3883, 0.2068, 0.5983], ["O", 0.8186, 0.0179, 0.547], ["N", 0.4702, 0.5136, 0.4875], ["Al", 0.061, 0.186, 0.5217], ["O", 0.0934, 0.4741, 0.8098], ["O", 0.3293, 0.5914, 0.7637], ["O", 0.7477, 0.6167, 0.5039], ["Al", 0.8485, 0.9567, 0.9157], ["O", 0.7541, 0.7238, 0.8253], ["Al", 0.2054, 0.6897, 0.7472], ["Al", 0.902, 0.1775, 0.7356], ["Al", 0.5052, 0.8705, 0.8283], ["Al", 0.0964, 0.7671, 0.8509], ["Al", 0.0505, 0.0239, 0.6874], ["Al", 0.5724, 0.606, 0.5772], ["Al", 0.8242, 0.6379, 0.5511], ["Al", 0.8678, 0.3826, 0.5131], ["O", 0.9713, 0.4359, 0.4801], ["Al", 0.9884, 0.0054, 0.8331], ["O", 0.7705, 0.8395, 0.746], ["O", 0.3512, 0.2114, 0.6924], ["O", 0.0881, 0.6136, 0.8768], ["O", 0.6044, 0.4738, 0.5506], ["Al", 0.8289, 0.7083, 0.8756], ["O", 0.6226, 0.5848, 0.7656], ["Al", 0.9666, 0.4453, 0.7783]]}, "definitions": "The barrier for holes is the channel's valence edge less the insulator's, and that for electrons is the insulator's conduction edge less the channel's. By our own rule, the glass's valence edge passes over one filled level for every 20 anions, which in oxides usually puts it 0.2 to 0.7 eV under the highest, and with nitrogen can put it further. Its conduction edge passes over up to as many empty levels that are spread over fewer than ten atoms.", "notes_on_the_results": {"why_null": "Most of this design's stacks have no gap, so charge can cross their interfaces and pin the line-up. The mean barriers are left null, as are those of each stack with no gap."}, "run_times": ["r²SCAN and HSE06 on the channel's crystal in our DFT code (8 atoms): 44 s on 16 vCPUs (Intel Xeon).", "melt, quench and vibrations of the glass with PET-MAD, 6 runs (130 atoms): 1,934 to 3,005 s each on 4 vCPUs (AMD EPYC).", "r²SCAN relaxation of the glass in our DFT code, 6 runs (130 atoms): 76 to 394 s each on 16 vCPUs (AMD EPYC, Intel Xeon).", "levels of the glass in our DFT code, once with HSE06 and twice with dielectric-dependent PBE0, 6 runs (130 atoms): 138 to 437 s each on 16 vCPUs (AMD EPYC, Intel Xeon).", "melt and quench of the insulator on the channel with PET-MAD, 10 runs (261 atoms): 584 to 1,593 s each on 16 vCPUs (AMD EPYC, Intel Xeon).", "r²SCAN relaxation of the stack in our DFT code, 10 runs (261 atoms): 193 to 522 s each on 16 vCPUs (AMD EPYC, Intel Xeon)."]}